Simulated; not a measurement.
{"formula": "MgAl2TiO6", "space_group": "R3", "property": "point defect", "of": {"defect": "Ga on Ti's site"}, "method": {"name": "r²SCAN supercell at one k-point, searched from several starting structures in PBEsol, corrected for its size, and set against HSE06's band edges", "program": "VASP 6.6.1, with our DFT code for the band edges and the permittivity, and pydefect 0.10.1 for the correction", "known_error": "Twenty-four acceptors' levels were 0.26 eV from measured ones on average, and mostly too deep, and localised holes were up to 0.8 eV too deep; formation energies were 0.5 eV off for Schottky and Frenkel pairs, nearly all in halides, and a like calculation of neutral oxygen vacancies was 0.8 eV off."}, "notes": ["Charges from +1 to −1 were calculated, in a supercell of 80 atoms whose images lie 9.8 Å apart. There, at one mean-value k-point, away from Γ, VASP relaxed eleven defect structures with PBEsol, and then, with r²SCAN, the best at each charge that the defect held. A relaxation stops, often at its first step in the second functional, once it is predicted to gain under 4 meV more in the first or 8 meV in the second, and that gain is counted. One that runs out of steps may have up to 50 meV left. The size correction (after Kumagai and Oba) uses a static permittivity of 13.8 to 15.0 by axis.", "Only the nearest neighbours are listed, so longer bonds may be left out. In such a compound of Ti, HSE06's gap may be too wide as well as too narrow, and the levels' depths err with it. The edges' error also passes into the formation energies of charged states, and of those with a shallow or localised carrier.", "The remaining notes are on the crystal's structure and ground state.", "In a wide-gap oxide of Ti, V, Nb, Ta, Mo or W, the gap in r²SCAN is typically 0 to 15% below the measured edge of absorption, by our tests."], "caution": "Some of these results are doubtful; see the notes after them.", "structure": {"cell": {"a": 4.918, "c": 13.263}, "sites": [["Mg", "3a", 0, 0, 0], ["Al", "3a", 0, 0, 0.2132], ["Al", "3a", 0, 0, 0.7088], ["Ti", "3a", 0, 0, 0.5036], ["O", "9b", 0.03, 0.3474, 0.7814], ["O", "9b", 0.0552, 0.7004, 0.2782]], "relaxed_in": "r²SCAN", "starting_structure": "a calculated one from the Alexandria database"}, "values": {"host_band_gap_eV": 5.24, "stable_charges": [0, -1], "further_charges_may_be_stable": true, "transition_levels": [{"charges": "0/-1", "above_valence_band_eV": 1.5, "below_conduction_band_eV": 3.74, "kind": "hole localised at the defect"}], "formation_energy_with_fermi_level_at_valence_band_top_eV": {"+1": 1.93, "0": 1.55, "-1": 3.05}, "formation_energy_with_fermi_level_in_mid_gap_eV": 0.43, "growth_for_these_energies": {"favours_the_defect": "most", "chemical_potentials_from_elements_at_0_K_eV": {"Ga": -3.72, "Ti": -7.78}, "in_equilibrium_with": ["the phases into which the crystal would decompose, in its place", "O₂ gas at 1000 K and 1 bar", "solid MgAl₂O₄ from the Materials Project", "solid MgTi₂O₅ from the Materials Project", "solid MgGaAlO₄ from OQMD"]}, "unpaired_electrons": {"0": 1, "-1": 0}, "capture_of_a_carrier": {"charge_before": 0, "captures": "electron", "zero_phonon_line_eV": 3.74, "relaxation_energy_eV": 1.31, "mean_phonon_energy_meV": 66, "huang_rhys_factor": 20.0, "classical_barrier_to_nonradiative_capture_eV": 1.12, "emission_peak_if_radiative_eV": 2.42, "emission_width_at_300_K_eV": 0.75}}, "ground_state": {"method": "r²SCAN", "program": "our DFT code", "energy_above_hull_meV_per_atom": 46, "magnetic_order": "none"}, "notes_on_the_results": {"notes": ["Aligned by the mean electrostatic potential, HSE06's valence-band top lies 0.80 eV below r²SCAN's, and its conduction-band bottom 0.55 eV above r²SCAN's, whose gap is 3.89 eV with the supercell's settings. Unless it is said below, a deep level stays put while those edges move, so its depth changes by that edge's shift.", "At the level (0/−1) the hole is localised on a single O (one with 2 Al, 1 Ga and 1 Mg neighbours). Its energy is taken from the orbital that it empties, in the distorted cell with that orbital filled, since r²SCAN would spread it out, and moves with the valence-band top from r²SCAN to HSE06. It isn't known whether the defect can turn positive, since no starting structure put a second hole into the first one's distortion.", "At a charge of −1, it has 6 O at 1.94 to 2.06 Å, where Ti had 6 O at 1.90 to 2.04 Å. At a charge of 0 the defect has the localised hole. 72% of its orbital is on one O, with 7% on another O nearby. The first O's 2 bonds to Al, of 1.82 to 1.92 Å, lengthen by between 0.08 and 0.10 Å, its bond to Mg, of 1.97 Å, lengthens by 0.02 Å, and its bond to Ga, of 2.06 Å, lengthens by 0.33 Å. The O moves 0.19 Å relative to those neighbours.", "At a charge of +1 it or the atoms near it can rearrange, but the best such structure that was found misses being stable by 0.39 eV where it comes nearest: it has 6 O at 1.82 to 2.15 Å, where Ti had 6 O at 1.90 to 2.04 Å, and lies 0.3 Å off the site, and 2 O atoms have moved 0.7 Å off their sites, and two O have formed a bond of 1.56 Å.", "These energies put the crystal 46 meV per atom above its competing phases of other formulas, so it is taken as level with them, which narrows the chemical potentials' range or fixes them.", "At a charge of 0 the defect can capture an electron from the conduction-band bottom, which frees 3.74 eV. The atoms then move, by 2.0 amu^½ Å in mass-weighted distance, and give 1.31 eV to phonons, so the emission peaks at 2.42 eV. Of that relaxation, 0.39 eV is the correction for the cell's size, mostly for the ions' polarisation beyond it. The motion and its forces are only those within the cell. By the forces that set off that motion, the phonons' mean energy is 66 meV, and so the Huang–Rhys factor is 20. That makes the band 0.69 eV wide at half its height in the cold, and 0.75 eV at 300 K. The two states' parabolas cross 1.1 eV up, which is the classical barrier to capture without light. Any error in HSE06's gap passes into these energies. Stiff modes rule the phonons' mean energy, so the Huang–Rhys factor is a lower bound. The electron is taken from its band's edge, though by this method it first traps itself in this crystal, by 0.86 eV, which would lower the zero-phonon line by as much. In our tests in GaN, this method's emission peaks were 0.15 to 0.9 eV too low.", "By this method a hole also traps itself in the perfect crystal, by 0.71 eV, so no more than the rest of its depth binds it to the defect.", "O₂ is taken as no richer than at 1000 K and 1 bar, and all else is at 0 K. With the Fermi level less than 2.19 eV below the conduction-band bottom its energy is below zero, so it would form until it had pushed the Fermi level back."]}, "run_times": {"this_property": ["Our DFT code, r²SCAN single point (10 atoms, 100 k-points): 6 s on 4 vCPUs (Intel Xeon).", "Our DFT code, HSE06 single point with band energies (10 atoms, 4×4×4 k-mesh, bands at 2 k-points): 18 s on 16 vCPUs (Intel Xeon).", "Our DFT code, r²SCAN single point with band energies (10 atoms, 6×6×6 k-mesh, bands at 4 k-points): 11 s on 4 vCPUs (Intel Xeon).", "Our DFT code, r²SCAN DFPT Γ-point phonons, permittivity and Born charges with their ground state (10 atoms, 100 k-points, further k-points of its own for the field's response): 15 s on 16 vCPUs (Intel Xeon).", "pydefect, finite-size charge corrections, 17 runs: 2 s each on 4 vCPUs (AMD EPYC), summing to 34 s.", "Its runs, timed or not, include those on the perfect crystal, and any on an element, but not those behind its hull of competing phases."]}}